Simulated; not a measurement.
{"formula": "Sr3NiTc2O9", "space_group": "P-3m1", "property": "altermagnetism and spin splitting", "method": {"name": "r²SCAN+U (U = 2.4 eV on Ni)", "program": "dft", "known_error": "Its classing of a given order agreed with a second analysis for all 137 antiferromagnets in our tests, so it is as sure as the calculated order and structure."}, "notes": ["These values belong to the calculated collinear order, which may well not be the real one, and another order would have others.", "The remaining notes are on the crystal's structure and ground state.", "r²SCAN+U can choose the wrong magnetic order, or give one to a crystal that really has none."], "caution": "The crystal's structure or ground state is in some doubt; see the notes after the results.", "structure": {"cell": {"a": 5.562, "c": 6.836}, "sites": [["Sr", "1a", 0, 0, 0], ["Sr", "2d", "1/3", "2/3", 0.3453], ["Ni", "1b", 0, 0, 0.5], ["Tc", "2d", "1/3", "2/3", 0.8315], ["O", "3e", 0.5, 0, 0], ["O", "6i", 0.1706, 0.8294, 0.6735]], "relaxed_in": "r²SCAN+U (U = 2.4 eV on Ni)", "starting_structure": "a calculated one from the Alexandria database"}, "values": {"is_altermagnet": false, "largest_spin_moment_within_a_sphere_μB": 1.71}, "ground_state": {"method": "r²SCAN+U", "program": "dft", "energy_above_hull_meV_per_atom": 0, "magnetic_order": "antiferromagnetic", "kind_of_order_is_decided_in_this_method": false}, "notes_on_the_results": {"notes": ["In the calculated order, spins are opposed in 1/3 of the Ni–Tc pairs at 3.93 Å and in 2/3 of the Tc–Tc pairs at 3.95 Å. The real crystal's pattern can be another.", "It isn't an altermagnet, since a translation takes one spin's atoms to the other's, which makes the two spins' bands the same at every k-point. None of the orders that were searched is one.", "The remaining notes are on the crystal's structure and ground state.", "The magnetic order is undecided, since the states that were compared may fill their orbitals differently.", "In its magnetic order, a distortion strains the crystal by up to 1.8% and shifts atoms by up to 0.03 Å, which is averaged out in the structure that is given.", "The crystal comes out as a metal with its U, which suits insulators: a U favours moments, and an order of charges or orbitals that would open a gap can be missed."]}}